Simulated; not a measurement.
{"formula": "Ag2HgGeO4", "space_group": "Fmm2", "property": "surface energy and work function", "of": {"face": "(0 1 0)", "termination": "half a plane of Ag, with O at 0.34 Å beneath it as cut"}, "method": {"name": "r²SCAN on a slab", "program": "dft", "known_error": "In our r²SCAN tests, work functions were 0.2 eV too low on average and up to 0.7 (37 faces of 16 crystals), and five elements' mean surface energies within 21% of measurement; compounds' are untested."}, "notes": ["The surface stress is rough: in our test on one face of a metal, it went from 0.8 to 1.9 N/m with the mesh and the thickness.", "The cut leaves half of one plane on each side, and a face that ends in a whole plane can have very different values.", "The cut breaks 11.2 Ag–O (2.32 to 2.39 Å) and 5.6 Hg–O (2.15 Å) bonds per nm², for the two new faces together.", "The slab is bare and stoichiometric. A learned potential (PET-OMat) chose its cut and starting positions, from which r²SCAN relaxed it, with its middle held. A reconstruction may have been missed, and no other thickness was tried.", "The values leave out spin–orbit coupling.", "The remaining notes are on the crystal's structure and ground state.", "r²SCAN puts Cu's and Ag's filled d levels too high, so such a compound's gap is typically 0.8 to 1.5 eV too narrow, and can close."], "caution": "Some of these results are doubtful; see the notes after them.", "values": {"surface_energy_J_per_m2": 0.47, "work_function_eV": null, "tensile_surface_stress_averaged_over_directions_N_per_m": 0.8, "outer_atoms_move_out_from_slab_middle_A": {"Ag": -0.72}}, "structure": {"cell": {"a": 6.661, "b": 6.844, "c": 10.677}, "sites": [["Ag", "8b", 0.25, 0.25, 0], ["Hg", "4a", 0, 0, 0.2181], ["Ge", "4a", 0, 0, 0.7631], ["O", "8c", 0, 0.201, 0.658], ["O", "8d", 0.2179, 0, 0.8548]], "relaxed_in": "r²SCAN", "starting_structure": "a calculated one from the Alexandria database", "slab": {"atoms": 24, "thickness_A": 10.3, "surface_cell": {"a": 6.29, "b": 6.29, "gamma": 116.1}}}, "ground_state": {"method": "r²SCAN", "program": "dft", "energy_above_hull_meV_per_atom": 72, "magnetic_order": "none"}, "notes_on_the_results": {"notes": ["The crystal has next to no gap, but the slab has one of 0.43 eV, and its Fermi level is taken at the middle of that. So its levels are unreliable, and aren't given as values.", "Relaxing moves O atoms by up to 1.7 Å, so the values are of a face that has rearranged, and may no longer end as it was cut."]}, "run_times": {"this_property": ["The learned potential PET-OMat, first guess at the structure, which DFT may not use (8 atoms): 8 s on 4 vCPUs (Intel Xeon).", "The learned potential PET-OMat, screening and relaxations of candidate slabs, 4 runs (at most 112 atoms): from 97 s (1 face) to 16 min (13 faces) on 16 vCPUs, summing to 24 min.", "r²SCAN relaxation in a fixed cell, 2 runs (24 atoms, cell with vacuum): 72 s (64 k-points, 6 steps) and 78 s (36 k-points, 7 steps) on 16 vCPUs (Intel Xeon).", "r²SCAN single point, 3 runs: from 43 s (8 atoms, 1,872 k-points) to 94 s (24 atoms, 81 k-points, cell with vacuum) on 16 vCPUs, summing to 3.1 min.", "r²SCAN single point, 3 runs: from 16 s (8 atoms, 1,539 k-points) to 1.9 min (48 atoms, 54 k-points, cell with vacuum) on 16 vCPUs (AMD EPYC), summing to 3.4 min.", "r²SCAN single point with band energies, 2 runs (cell with vacuum): 61 s (24 atoms, 81 k-points, bands at 20 k-points) and 3.0 min (48 atoms, 54 k-points, bands at 17 k-points) on 16 vCPUs (Intel Xeon).", "r²SCAN relaxation in a fixed cell (48 atoms, 24 k-points, cell with vacuum, 8 steps): 1.8 min on 16 vCPUs (AMD EPYC).", "Together these used 10 vCPU-hours.", "These runs were for 3 cuts of its faces together."]}}